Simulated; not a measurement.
{"formula": "KCaPrBr6", "space_group": "P-31c", "property": "band gap", "method": {"name": "HSE06, without phonons or spin–orbit coupling", "program": "our DFT code"}, "notes": ["Real 4f levels can lie within the gap, and absorb light below it.", "The remaining notes are on the crystal's structure and ground state.", "Pr is calculated as trivalent, with its 4f electrons held in the core, so their moment and levels are left out. Its PAW file is pslibrary's, regenerated with an added f projector that was set by agreement with VASP."], "structure": {"cell": {"a": 7.494, "c": 13.572}, "sites": [["K", "2b", 0, 0, 0], ["Ca", "2c", "1/3", "2/3", 0.25], ["Pr", "2d", "2/3", "1/3", 0.25], ["Br", "12i", 0.0035, 0.3674, 0.1285]], "relaxed_in": "r²SCAN+rVV10", "starting_structure": "a calculated one from the Alexandria database"}, "values": {"band_gap_eV": 5.38, "gap_type": "indirect", "valence_top_at": "Γ", "conduction_bottom_at": "M", "least_direct_gap_eV": 5.46, "least_direct_gap_at": "M"}, "ground_state": {"method": "r²SCAN+rVV10", "program": "our DFT code", "energy_above_hull_meV_per_atom": 48, "band_gap_eV": 4.65, "magnetic_order_without_4f_moments": "none"}, "notes_on_the_results": {"on_the_method": {"known_error": "In our tests on ten ionic halides to which it gave 4 to 6 eV, HSE06 was 1.1 to 2.6 eV narrower than the measured band gap."}}, "run_times": {"this_property": ["Our DFT code, HSE06 single point with band energies (18 atoms, 12 k-points, bands at 3 k-points): 2.4 min on 16 vCPUs (AMD EPYC)."]}}